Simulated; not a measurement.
{"formula": "C5H5BO4", "space_group": "P2_1/c", "property": "band gap", "method": {"name": "HSE06, without phonons or spin–orbit coupling, but for the values that name the coupling", "program": "dft", "known_error": ""}, "notes": ["Coordinates of k are in the reciprocal axes of the conventional cell."], "structure": {"cell": {"a": 3.566, "b": 14.152, "c": 11.149, "beta": 96.02}, "sites": [["C", "4e", 0.0606, 0.1321, 0.1908], ["C", "4e", 0.0854, 0.7427, 0.9236], ["C", "4e", 0.129, 0.5976, 0.411], ["C", "4e", 0.2228, 0.6778, 0.4861], ["C", "4e", 0.4133, 0.6786, 0.6066], ["H", "4e", 0.1898, 0.1006, 0.2729], ["H", "4e", 0.2272, 0.5391, 0.0782], ["H", "4e", 0.2004, 0.5247, 0.4295], ["H", "4e", 0.2359, 0.0959, 0.7028], ["H", "4e", 0.4558, 0.7483, 0.6491], ["B", "4e", 0.0816, 0.6347, 0.9522], ["O", "4e", 0.0873, 0.2284, 0.1847], ["O", "4e", 0.1048, 0.0721, 0.6258], ["O", "4e", 0.2686, 0.6057, 0.0579], ["O", "4e", 0.4784, 0.1064, 0.839]], "relaxed_in": "r²SCAN+rVV10", "starting_structure": "a measured one from the Crystallography Open Database"}, "values": {"band_gap_eV": 3.5, "gap_type": "direct", "valence_top_at": "Γ", "conduction_bottom_at": "Γ", "least_direct_gap_eV": 3.5, "band_gap_with_spin_orbit_eV": 3.5}, "ground_state": {"method": "r²SCAN+rVV10", "program": "dft", "energy_above_hull_meV_per_atom": 308, "band_gap_eV": 2.67, "magnetic_order": "none"}, "notes_on_the_results": {"notes": ["The conduction bands are as low at the zone-boundary point k = (0.5, 0, 0), to within 0.01 eV.", "Spin–orbit coupling doesn't change the gap in r²SCAN on this structure, and so is taken not to change HSE06's.", "The remaining notes are on the crystal's structure and ground state.", "Its volume ends 5% smaller than in the measured structure from which it began. The calculation leaves out thermal and zero-point expansion."]}, "run_times": {"this_property": ["HSE06 single point with band energies (60 atoms, 24 k-points, bands at 4 k-points): 36 s on 32 vCPUs (Intel Xeon).", "r²SCAN single point, 2 runs (60 atoms): 4 s (16 k-points) and 22 s (72 k-points) on 16 vCPUs.", "r²SCAN single point with band energies, 2 runs (60 atoms, 16 k-points): 10 s (bands at 55 k-points) and 13 s (bands at 10 k-points) on 16 vCPUs.", "r²SCAN+SOC single point with band energies (60 atoms, 16 k-points, with a search for the band edges over many further k-points): 16 s on 16 vCPUs (AMD EPYC).", "Together these used 37 vCPU-minutes.", "Of these, the runs added for a study of the band edges with spin–orbit coupling (methods run: r²SCAN, r²SCAN+SOC) used 17 vCPU-minutes.", "A calculation may also rest on runs that weren't added for it."]}}